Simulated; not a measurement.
{"formula": "CoO2", "space_group": "C2/m", "property": "band gap and magnetic moments under pressure", "method": {"name": "r²SCAN+U+rVV10 (U = 2.3 eV on Co), from cells of slightly less and more volume with the shape and atoms relaxed, at 0 K", "program": "dft", "known_error": "In our tests of r²SCAN on nine mostly stiff crystals without moments, the gap's dE/d ln V was on average 1.0 eV from the measured one and its dE/dP 7 meV per GPa, though a soft crystal's error per GPa can be many times that, and those tests say nothing of a magnet's slopes."}, "notes": ["Its molecules, chains or layers are only weakly bound to one another, so the modulus, and any slope per GPa, is rough.", "The remaining notes are on the crystal's structure and ground state.", "In our tests on oxides, the gap in r²SCAN with a U missed measured ones by 0.5 eV on average, and was about as often too wide as too narrow.", "r²SCAN+U+rVV10 can choose the wrong magnetic order, or give one to a crystal that really has none."], "caution": "Some of these results are doubtful; see the notes after them.", "values": {"gap_slope_with_pressure_meV_per_GPa": -31.5, "gap_slope_with_log_volume_eV": 1.5, "least_direct_gap_slope_with_log_volume_eV": 0.71, "log_moment_slope_with_log_volume": 0.25, "hydrostatic_bulk_modulus_GPa": 47.6}, "structure": {"cell": {"a": 4.895, "b": 2.783, "c": 5.425, "beta": 126.36}, "sites": [["Co", "2a", 0, 0, 0], ["O", "4i", 0.4726, 0, 0.2129]], "relaxed_in": "r²SCAN+U+rVV10 (U = 2.3 eV on Co)", "starting_structure": "a calculated one from the Materials Project"}, "ground_state": {"method": "r²SCAN+U+rVV10", "program": "dft", "energy_above_hull_meV_per_atom": 200, "band_gap_eV": 1.35, "magnetic_order": "antiferromagnetic"}, "notes_on_the_results": {"notes": ["With 2% less and more volume (steps of 0.02 in ln V), and the shape and atoms relaxed, in the same magnetic order, the pressure changes by +1.08 and −0.83 GPa, which is a bulk modulus of 47.6 GPa. Each 1% of volume changes a by 0.05%, b by 0.08% and c by 0.60%, and the angles too.", "The r²SCAN+U+rVV10 gap changes by −31 meV when squeezed and by +29 meV when stretched, so dE/d ln V is 1.50 eV and dE/dP is −31.5 meV per GPa.", "The least direct gap changes by −15 meV when squeezed and by +13 meV when stretched, so its dE/d ln V is 0.71 eV and its dE/dP is −14.9 meV per GPa.", "The integral of the spin density's size, which is 0.43 μB per atom, changes by −0.51% when squeezed and by +0.49% when stretched, so d ln m/d ln V is 0.25.", "A slope of under 1 eV in the volume is within the method's error, so even its sign is unsure.", "The remaining notes are on the crystal's structure and ground state.", "The crystal's relaxation moved far from the starting structure.", "The crystal's structure is within 0.1 Å of space group R-3m.", "Another structure of this formula, one from our own calculations in space group Pnnm, lies 85 meV per atom below the crystal.", "Another structure of this formula, in space group C2/m, lies 52 meV per atom below the crystal."]}, "run_times": {"this_property": ["r²SCAN+U+rVV10 relaxation in a fixed cell, 7 runs (6 atoms, 648 k-points, spin-polarised): from 9 s (1 step) to 17 s (3 steps) on 16 vCPUs, summing to 84 s.", "r²SCAN+U+rVV10 single point with band energies, 3 runs (6 atoms, 648 k-points, bands at 117 k-points, spin-polarised): 8 to 9 s each on 16 vCPUs (AMD EPYC), summing to 26 s.", "Together these used 29 vCPU-minutes."]}}